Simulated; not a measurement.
{"film": "amorphous In–Ga–Zn oxide (In:Ga:Zn = 3:1:1)", "defect": "an oxygen vacancy", "method": "Plane-wave PAW DFT in VASP 6.6.1, with the potentials In_d, Ga_d_GW, Zn, O and H, at 450 eV, in a periodic amorphous cell of about 72 metal atoms, made self-consistent at the one k-point (¼, ¼, ¼). Each run begins with a rough one in PBEsol, which in a charged cell gives a BRMIX warning, as it starts from neutral atoms. Every run is a single point at a structure that r²SCAN relaxed in our DFT code, in a cell that a learned potential had quenched. A defect's structure is a minimum from a search about one site. It needn't be the lowest there, nor its charge the stable one. The cell has one defect for about 100 O, and a uniform background cancels any charge. Its O are matched to the perfect film's by the least movement, which also names any vacant site, and a distance from the defect is from the nearest of that site and its H. The O K edge is the absorption of X-rays by one O's 1s electron, in the dipole approximation, as the mean of three polarisations. The cell is made self-consistent, without spin, with a whole 1s electron or half of one taken from that O and from the cell, in the meta-GGA r²SCAN or LAK. With that density held, the empty levels are found at four special k-points. A line's energy is its level, plus the cost in total energy of the whole hole in the same functional, plus one constant for each method, which puts crystalline ZnO's highest peak at 537.6 eV, the median of seven published spectra, which span 1.1 eV. Lines are Gaussians, 1 eV wide at half height, and there are no vibrations or excitations of a second electron. Everything is for 528 to 548 eV. The edge is where the cross-section first reaches 0.25 Mb, the mean energy is weighted by it, and a peak is a maximum that stands out by 3% of the highest. An initial-state shift is the depth of r²SCAN's 1s level with no hole, less the mean in the perfect cell. For that, the levels of the half of the atoms that lie furthest from the defect are aligned with the perfect cell's. The O is the hydroxyl's, or at a vacancy the one within 4 Å whose level the vacancy changes most, up or down. It's compared with the O at the same site of the perfect film. A film's spectrum would be the mean over all its O. In, Ga and Zn count as bonded to O within 2.65, 2.35 and 2.5 Å, and to H within 2.45, 2.2 and 2.25, and H to O within 1.3.", "film's_making": "The film is modelled by 8 cubic, periodic and stoichiometric cells of 168 atoms, with no surface and no hydrogen of their own. A learned potential cooled each from a melt, at 10 K/ps from 1,900 to 700 K, at no pressure. r²SCAN relaxed the cells to zero pressure, though a cube keeps a shear stress of about 1 GPa, and aged them: it put a vacancy (neutral, and +2) or a proton at each O, or a hydride beside each metal atom, relaxed, undid that and relaxed again, and kept any form that was over 0.04 eV lower with no O–O or metal–metal bond. A wider search can still find lower ones. A sputtered or ALD film isn't made so, and its structure may differ.", "known_errors": "At three sites in r²SCAN with a whole hole, a 3×3×3 mesh in place of the four k-points changed the cross-section by 1% on average, and moved the edge and peaks by at most 0.1 eV, though a faint peak can come or go. No larger cell was tried, and no second code has repeated a spectrum.", "lab_check": "Six measured peaks of crystalline β-Ga₂O₃, In₂O₃ and Mg(OH)₂ were compared with our nearest ones. On the scale that we had fixed beforehand, from the highest peaks of ZnO and MgO, r²SCAN's with a whole hole were 1.0 eV off on average, or 30% of the peaks' spacing, which misses our bar of 15%. That matched different peaks of MgO, so after seeing the spectra we set the scale here on ZnO alone. On it the miss is 0.5 eV (15%) with a whole hole in either functional, which is no fresh test. Half a hole does as well on the oxides, but gives no separate first peak in the hydroxide. The heights weren't checked, and we found no measured spectrum of a film like these or of a defect.", "series": "O K edges: oxygen vacancies in amorphous In–Ga–Zn oxide (In:Ga:Zn = 3:1:1)", "cell": {"name": "cell 4, site 144", "atoms_with_no_defect": "In42 Ga14 Zn14 O98", "side_Å": 13.01, "film's_density_g/cm³": 6.27}, "charge": "0", "metals_about_the_vacant_site_in_the_perfect_film": "InZn3", "atoms_within_4_Å_of_the_defect_or_described_below,_by_their_numbers_in_this_cell,_xyz_in_Å": "the vacant site: 0.00 0.00 0.00; In 23: -0.81 0.46 0.81; Zn 57: -0.60 -0.94 -1.67; Zn 56: 1.93 -0.31 1.45; O 92: 0.45 0.41 2.59; O 117: 0.03 2.31 -1.40; O 125: 2.70 0.42 -0.21; Zn 65: 1.73 2.12 -0.40; O 154: -1.46 -2.35 1.06; O 139: 1.00 -0.44 -2.82; O 126: 1.78 -2.16 1.36; O 80: -1.58 2.31 1.60; Zn 64: 2.63 -0.98 -1.72; O 103: -2.55 -0.74 -2.09; Zn 68: 0.93 1.51 -2.94; O 97: 1.49 2.97 1.33; O 102: -0.73 -2.91 -2.01; In 9: 0.20 -3.18 2.16", "O": "atom 126", "is": "the most changed O within 4 Å", "neighbours_(and_how_many_O_each_metal_has)": "Ga at 1.83 Å (4 O), Zn at 1.86 Å (4 O), In at 2.04 Å (5 O)", "from_the_defect_Å": 3.11, "in_the_perfect_film": "Ga at 1.89 Å (4 O), Zn at 1.91 Å (5 O), In at 2.11 Å (5 O), In at 2.29 Å (5 O)", "moved_from_there_Å": 0.53, "initial-state_shift_in_r²SCAN_eV": -0.32, "of_which_the_change_from_the_perfect_film_eV": -0.71, "absorption_in_the_perfect_film": {"cross-section_in_Mb_at_every_0.5_eV_from_528_eV": {"r²SCAN, whole hole": "0.00 0.00 0.00 0.00 0.00 0.00 0.01 0.03 0.08 0.21 0.41 0.65 0.79 0.83 0.80 0.86 1.09 1.31 1.25 1.05 0.95 0.86 0.78 0.62 0.48 0.44 0.44 0.41 0.35 0.30 0.28 0.26 0.25 0.25 0.25 0.26 0.25 0.28 0.32 0.35 0.38", "r²SCAN, half a hole": "0.00 0.00 0.00 0.00 0.00 0.01 0.03 0.06 0.13 0.23 0.40 0.57 0.67 0.68 0.71 0.82 0.98 1.21 1.42 1.40 1.30 1.23 1.09 0.86 0.69 0.63 0.61 0.56 0.46 0.39 0.35 0.32 0.30 0.30 0.31 0.29 0.30 0.34 0.37 0.39 0.40", "LAK, whole hole": "0.00 0.00 0.00 0.00 0.00 0.00 0.01 0.03 0.09 0.22 0.41 0.65 0.78 0.81 0.79 0.86 1.08 1.27 1.21 1.01 0.90 0.81 0.73 0.59 0.46 0.43 0.42 0.40 0.35 0.29 0.27 0.26 0.25 0.24 0.24 0.25 0.24 0.27 0.32 0.35 0.37"}, "peaks_in_eV_(and_Mb)": {"r²SCAN, whole hole": "536.6 (1.33)", "r²SCAN, half a hole": "537.2 (1.44)", "LAK, whole hole": "536.6 (1.28)"}, "edge_eV": {"r²SCAN, whole hole": 532.62, "r²SCAN, half a hole": 532.56, "LAK, whole hole": 532.6}, "mean_energy_eV": {"r²SCAN, whole hole": 538.48, "r²SCAN, half a hole": 538.83, "LAK, whole hole": 538.45}}, "absorption_with_the_defect": {"cross-section_in_Mb_at_every_0.5_eV_from_528_eV": {"r²SCAN, whole hole": "0.00 0.00 0.00 0.00 0.00 0.01 0.02 0.07 0.16 0.31 0.46 0.57 0.61 0.59 0.65 0.94 1.26 1.24 1.04 0.93 0.87 0.79 0.73 0.65 0.58 0.57 0.54 0.46 0.38 0.33 0.28 0.24 0.23 0.25 0.27 0.30 0.34 0.36 0.36 0.35 0.36", "r²SCAN, half a hole": "0.00 0.00 0.00 0.00 0.01 0.03 0.06 0.11 0.20 0.29 0.40 0.49 0.49 0.47 0.56 0.78 1.09 1.27 1.20 1.14 1.17 1.14 0.99 0.84 0.79 0.78 0.73 0.63 0.55 0.44 0.34 0.29 0.30 0.31 0.34 0.37 0.40 0.40 0.40 0.40 0.39", "LAK, whole hole": "0.00 0.00 0.00 0.00 0.00 0.01 0.03 0.07 0.17 0.31 0.45 0.57 0.61 0.59 0.66 0.94 1.24 1.22 1.01 0.90 0.82 0.74 0.69 0.63 0.57 0.55 0.52 0.44 0.37 0.32 0.28 0.24 0.22 0.25 0.27 0.29 0.33 0.35 0.35 0.34 0.35"}, "peaks_in_eV_(and_Mb)": {"r²SCAN, whole hole": "536.2 (1.30)", "r²SCAN, half a hole": "536.5 (1.28)", "LAK, whole hole": "536.2 (1.28)"}, "edge_eV": {"r²SCAN, whole hole": 532.32, "r²SCAN, half a hole": 532.26, "LAK, whole hole": 532.29}, "mean_energy_eV": {"r²SCAN, whole hole": 538.69, "r²SCAN, half a hole": 539.07, "LAK, whole hole": 538.64}}, "change_from_the_perfect_film_eV": {"edge": {"r²SCAN, whole hole": -0.3, "r²SCAN, half a hole": -0.3, "LAK, whole hole": -0.31}, "mean energy": {"r²SCAN, whole hole": 0.21, "r²SCAN, half a hole": 0.24, "LAK, whole hole": 0.19}}, "run_times": ["r²SCAN ground state, with core levels and field gradients, in VASP, 2 runs (167 to 168 atoms): 458 to 842 s each on 16 vCPUs (AMD EPYC).", "r²SCAN single point with a core hole, and its absorption at that density, in VASP, 2 runs (167 to 168 atoms): 2,420 to 2,589 s each on 16 vCPUs (AMD EPYC, Intel Xeon).", "r²SCAN single point with half a core hole, and its absorption at that density, in VASP, 2 runs (167 to 168 atoms): 2,329 to 2,458 s each on 16 vCPUs (AMD EPYC, Intel Xeon).", "LAK single point with a core hole, and its absorption at that density, in VASP, 2 runs (167 to 168 atoms): 2,908 to 3,143 s each on 16 vCPUs (AMD EPYC, Intel Xeon).", "LAK ground state, with core levels and field gradients, in VASP, 2 runs (167 to 168 atoms): 495 to 906 s each on 16 vCPUs (Intel Xeon)."]}